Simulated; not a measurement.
{"title": "Mg dissolved in HfB₂", "series": ["Guests in HfB₂, between the sites", "Guests in HfB₂, on the Hf site", "Mg in conducting borides, oxides and phosphides, between the sites", "Mg in conducting borides, oxides and phosphides, on a metal's site"], "method": "Plane-wave PAW DFT in our DFT code, in a neutral periodic cell of the ideal crystal, of fixed size, at 0 K, with no zero-point energy or spin–orbit coupling. The learned potential PET-OMat-S 1.0 proposed starting structures, and gives none of the values. r²SCAN relaxed them with quicker settings: a 2×2×2 k-mesh, a smearing of 0.2 eV, coarser grids, larger cores for a host's late metals, and plane waves that fade out around 390 eV. r²SCAN's energies are single points at those structures, on a 5×5×5 mesh (interpolated from a coarser one) with that cutoff at 390 eV and a search for lower electronic and magnetic states, and are extrapolated from a smearing of 0.1 eV to none. PBEsol, RPBE and optB86b-vdW gave single points on the coarse mesh, with spin only where r²SCAN has moments and with those structures stretched to each one's own lattice, and take r²SCAN's correction for the mesh.", "definitions": "A solution energy is that of putting one guest atom in the crystal, and is positive where that costs energy. The guest comes from hexagonal close-packed Mg. A removed host atom goes to a reservoir at either of two limits. Each is where the host meets that pure element (hexagonal close-packed Hf; α-rhombohedral B) or, if that comes first, where the other element's vacancies cost nothing. Each method has its own limits, which are named as in r²SCAN. These are outer bounds, which ignore antisites, the host's other compounds and any that the guest would form. A relaxation volume is by how much the defect would swell the crystal at a fixed shape (which the bulk modulus also assumes), from the cell's pressure. The strain energy is roughly what that swelling would take off the solution energy, and hasn't been taken off. A route's highest saddle includes the making of any vacancy, and so is its activation energy in equilibrium, along its easiest direction. Routes and sites that aren't listed aren't compared, and may be lower.", "known_errors": "These solution energies haven't been checked against measurements. Interstitials' barriers in compounds haven't been checked against measurements. In compounds, activation energies were on average 51% off the measured ones, and 9 of 10 were too high. That misses our mark for the values. In tests, a final mesh 1.6 times as dense moved 9 solution energies by 0.03 eV on average (0.9% of their size, and 0.06 eV at most). Cells of twice the size moved 15 solution energies by 0.05 eV on average (1.4% of their size, and 0.19 eV at most). VASP in our DFT code's place moved 9 solution energies by 0.01 eV on average (0.3% of their size, and 0.03 eV at most).", "doubts": ["Some of these results are doubtful; see the notes after them."], "host": {"name": "HfB₂", "structure": "AlB₂ type", "space_group": "P6/mmm (191)", "r²SCAN lattice constants, Å": [3.137, 3.137, 3.479], "r²SCAN bulk modulus, GPa": 258, "supercell": "192 sites, at least 12.55 Å from their images", "formation energy, eV per atom": {"r²SCAN": -1.07, "PBEsol": -1.08, "RPBE": -0.98, "optB86b-vdW": -1.04}, "r²SCAN mean Bader charges, e": {"Hf": 1.7, "B": -0.85}, "r²SCAN chemical potentials, in eV from the pure elements'": {"Hf-rich": {"Hf": 0.0, "B": -1.6}, "B-rich": {"Hf": -3.21, "B": 0.0}}}, "sites": {"on the Hf site": {"solution energy, eV": {"against pure Hf": {"r²SCAN": 2.56, "PBEsol": 2.8, "RPBE": 2.5, "optB86b-vdW": 2.6}, "Hf-rich": {"r²SCAN": 2.56, "PBEsol": 2.8, "RPBE": 2.5, "optB86b-vdW": 2.6}, "B-rich": {"r²SCAN": -0.65, "PBEsol": -0.44, "RPBE": -0.43, "optB86b-vdW": -0.52}}, "agreement": "r²SCAN, PBEsol, RPBE and optB86b-vdW put its value against pure Hf from 2.50 to 2.80 eV, a spread of 12% of r²SCAN's value.", "in r²SCAN": {"guest's nearest atoms' distances, Å": {"B": [2.5, 2.5, 2.5, 2.5, 2.5, 2.5, 2.5, 2.5, 2.5, 2.5, 2.5, 2.5], "Hf": [3.12, 3.12, 3.12, 3.12, 3.12, 3.13]}, "guest's Bader charge, e": 1.69, "guest's Bader volume, Å³": 4.7, "guest's moment, μB": 0.0, "relaxation volume, Å³": -1.0, "those distances in the perfect crystal, Å": {"B": [2.51, 2.51, 2.51, 2.51, 2.51, 2.51, 2.51, 2.51, 2.51, 2.51, 2.51, 2.51], "Hf": [3.14, 3.14, 3.14, 3.14, 3.14, 3.14]}, "guest's distance from the site, Å": 0.0, "largest move of a host atom, Å": 0.02, "strain energy of the fixed cell, eV": 0.0, "atoms around the guest (x y z from it, Å)": "B -1.56 -0.90 -1.73; B -1.56 0.90 -1.73; B -1.56 -0.90 1.73; B -1.56 0.90 1.73; B 0.00 -1.80 -1.73; B 0.00 -1.80 1.73; B 0.00 1.80 -1.73; B 0.00 1.80 1.73; B 1.56 -0.90 -1.73; B 1.56 -0.90 1.73; B 1.56 0.90 -1.73; B 1.56 0.90 1.73; Hf -3.12 0.00 0.00; Hf -1.56 -2.70 0.00; Hf -1.56 2.70 0.00; Hf 1.56 -2.70 0.00; Hf 1.56 2.71 0.00; Hf 3.13 0.00 0.00; Hf 0.00 0.00 -3.49; Hf 0.00 0.00 3.50"}}, "added, as an interstitial": {"solution energy, eV": {"r²SCAN": 11.37, "PBEsol": 11.39, "RPBE": 10.89, "optB86b-vdW": 11.0}, "agreement": "r²SCAN, PBEsol, RPBE and optB86b-vdW put it from 10.89 to 11.39 eV, a spread of 4% of r²SCAN's value.", "in r²SCAN": {"form": "The guest is on a site of B, 0.03 Å from its centre. Empty or shared site: B (1.8 Å from the guest). An atom of B (2.1 Å from the guest) lies off the sites, 1.42 Å from an atom of B. An atom of B (2.1 Å from the guest) lies off the sites, 1.42 Å from an atom of B.", "guest's nearest atoms' distances, Å": {"B": [2.05, 2.05, 2.09, 2.1], "Hf": [2.6, 2.6, 2.64, 2.64, 2.64, 2.64]}, "guest's moment, μB": 0.0, "relaxation volume, Å³": 26.1, "atoms around the guest (x y z from it, Å)": "B 1.78 -1.03 0.00; B -1.78 -1.03 0.00; B -0.71 1.97 0.00; B 0.71 1.97 0.00; Hf 0.00 -1.89 -1.79; Hf 0.00 -1.89 1.79; Hf 1.70 0.89 -1.81; Hf 1.70 0.89 1.81; Hf -1.70 0.89 1.81; Hf -1.70 0.89 -1.81; B 1.60 -2.76 0.00; B -1.60 -2.76 0.00; B 3.22 -0.04 0.00; B -3.22 -0.04 0.00; B -1.96 2.81 0.00; B 1.96 2.81 0.00; B 0.00 -0.03 -3.45; B 0.00 -0.03 3.45", "strain energy of the fixed cell, eV": 0.29}}}, "compared": {"Hf-rich": {"lowest of these sites": {"r²SCAN": "Hf site", "PBEsol": "Hf site", "RPBE": "Hf site", "optB86b-vdW": "Hf site"}, "each route's highest saddle over the guest on its lowest site, eV": {"as an interstitial": {"r²SCAN": 11.34, "PBEsol": 10.87, "RPBE": 11.11, "optB86b-vdW": 10.87}, "by Hf vacancies": {"r²SCAN": 10.79, "PBEsol": 11.34, "RPBE": 10.19, "optB86b-vdW": 10.78}}, "lowest of these routes": {"r²SCAN": "by Hf vacancies", "PBEsol": "as an interstitial", "RPBE": "by Hf vacancies", "optB86b-vdW": "by Hf vacancies"}}, "B-rich": {"lowest of these sites": {"r²SCAN": "Hf site", "PBEsol": "Hf site", "RPBE": "Hf site", "optB86b-vdW": "Hf site"}, "each route's highest saddle over the guest on its lowest site, eV": {"as an interstitial": {"r²SCAN": 14.55, "PBEsol": 14.11, "RPBE": 14.05, "optB86b-vdW": 14.0}, "by Hf vacancies": {"r²SCAN": 7.58, "PBEsol": 8.11, "RPBE": 7.25, "optB86b-vdW": 7.66}}, "lowest of these routes": {"r²SCAN": "by Hf vacancies", "PBEsol": "by Hf vacancies", "RPBE": "by Hf vacancies", "optB86b-vdW": "by Hf vacancies"}}}, "notes_on_the_results": {"doubts": ["In r²SCAN the guest and a vacancy on the Hf sites still repel by 0.39 eV when 5.43 Å apart. If that comes from the cell's size, that site's solution, binding and activation energies are off by up to as much.", "The route as an interstitial has doubts, which its own record lists.", "The route by Hf vacancies has doubts, which its own record lists."]}, "run_times": ["r²SCAN relaxation of the perfect supercell, in our DFT code (192 atoms): 156 s on 16 vCPUs (AMD EPYC).", "r²SCAN single points at the full cutoff, on the fine mesh with a search for lower electronic states, and on the coarse mesh, in our DFT code (192 atoms): 618 s on 32 vCPUs (AMD EPYC).", "single points in PBEsol, RPBE, optB86b-vdW, in our DFT code (192 atoms): 311 s on 8 vCPUs (AMD EPYC).", "relaxations of a reference crystal or molecule in each functional, in our DFT code, 8 runs (2 to 36 atoms): 6 to 49 s each on 8 vCPUs (AMD EPYC).", "a search for single sites' forms with the learned potential PET-OMat-S 1.0, which only proposes structures (192 atoms): 143 s on 4 vCPUs (AMD EPYC).", "r²SCAN relaxations of one site, in our DFT code (192 atoms): 266 s on 8 vCPUs (AMD EPYC 9755).", "r²SCAN single points at the full cutoff, on the fine mesh with a search for lower electronic states, and on the coarse mesh, in our DFT code, 5 runs (192 to 193 atoms): 39 to 45 s each on one H100.", "single points in PBEsol, RPBE, optB86b-vdW, in our DFT code, 2 runs (192 to 193 atoms): 11 to 36 s each on one H100.", "a search for forms and paths with the learned potential PET-OMat-S 1.0, which only proposes structures (193 atoms): 2,505 s on 8 vCPUs (Intel Xeon).", "a stretch of the search for the lowest path, which is many r²SCAN relaxations and elastic bands, in our DFT code (193 atoms): 330 s on one H100."]}